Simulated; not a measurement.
{"formula": "K3B6O10Br", "space_group": "R3m", "property": "elastic stiffness", "method": {"name": "r²SCAN, from the stresses under strains of about 1% with the atoms relaxed, at 0 K", "program": "dft", "known_error": "In our tests of r²SCAN on semiconductors and insulators without moments, the bulk modulus was typically 6% from the measured one (167 crystals), and the shear modulus 4%, mostly too high (57)."}, "notes": ["The constants are the independent ones, in Voigt's notation, with x along a and y in the plane of a and b.", "The first three moduli are a polycrystal's, as Hill's means of Reuss's and Voigt's bounds, and they give the sound speeds and the Debye temperature. The hydrostatic bulk modulus is a single crystal's, in the limit of zero pressure. The minimum conductivity is Cahill's estimate of what vibrations alone would carry in the same solid fully disordered, at high temperature, and isn't the crystal's.", "An elastically stable crystal can still have unstable vibrations.", "The remaining notes are on the crystal's structure and ground state.", "The gap in r²SCAN is typically 20 to 30% too narrow, by our tests."], "values": {"bulk_modulus_GPa": 57.9, "shear_modulus_GPa": 37.2, "young_modulus_GPa": 91.9, "poisson_ratio": 0.24, "elastically_stable": true, "elastic_constants_GPa": {"C11": 133, "C12": 27.7, "C13": 41.1, "C33": 62.5, "C44": 43.1, "C14": 19.5}, "density_g_per_cm3": 2.68, "hydrostatic_bulk_modulus_GPa": 55.0, "bulk_modulus_bounds_GPa": [55.0, 60.9], "shear_modulus_bounds_GPa": [32.1, 42.3], "universal_anisotropy_index": 1.7, "bulk_over_shear_modulus": 1.56, "young_moduli_along_x_y_z_GPa": [96.2, 96.2, 41.5], "linear_compressibilities_along_x_y_z_per_TPa": [3.21, 3.21, 11.8], "longitudinal_sound_speed_km_per_s": 6.34, "transverse_sound_speed_km_per_s": 3.73, "mean_sound_speed_km_per_s": 4.13, "debye_temperature_K": 522, "minimum_lattice_thermal_conductivity_W_per_m_K": 1.4}, "structure": {"cell": {"a": 10.114, "c": 8.859}, "sites": [["K", "9b", 0.1527, 0.8473, 0], ["B", "9b", 0.1501, 0.8499, 0.5538], ["B", "9b", 0.2461, 0.7539, 0.3359], ["O", "3a", 0, 0, 0.6624], ["O", "9b", 0.2222, 0.7778, 0.4928], ["O", "18c", 0.1002, 0.4328, 0.2572], ["Br", "3a", 0, 0, 0.2205]], "relaxed_in": "r²SCAN", "starting_structure": "a measured one from the Crystallography Open Database"}, "ground_state": {"method": "r²SCAN", "program": "dft", "energy_above_hull_meV_per_atom": 0, "magnetic_order": "none"}, "run_times": {"this_property": ["r²SCAN relaxation in a fixed cell for the elastic constants, 5 runs (20 atoms, 100 k-points): from 19 s (3 steps) to 33 s (6 steps) on 16 vCPUs (AMD EPYC), summing to 2.2 min."]}}